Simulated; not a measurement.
{"formula": "Fe2Ni5Rh4", "space_group": "C2/m", "property": "plasma frequency and Fermi velocity", "method": {"name": "r²SCAN", "program": "The DFT code and BoltzTraP2 26.3.1", "known_error": "In our tests on 28 metals, its plasma frequencies missed the measured ones by 13% in the median and were mostly too high, most of all in the magnets Fe and FeSn, at 1.7 and 2.6 times the measured."}, "notes": ["The sums over the Fermi surface are at 300 K, without spin–orbit coupling. The plasma frequency is Drude's, unscreened. All electrons are taken to have one mean free path λ, which isn't calculated. Correlations that make electrons heavier are left out.", "These are the figures of the magnetic order that is given, and can change much with that order.", "The remaining notes are on the crystal's structure and ground state.", "r²SCAN puts the magnetic metals Cr, Fe and Co too low in energy beside many of their compounds, so one that has been made can seem unstable, most of all where that element is among its competing phases.", "r²SCAN can give a metal moments that are too large, or that the real one lacks, and can choose the wrong order."], "caution": "Some of these results are doubtful; see the notes after them.", "values": {"plasma_frequency_eV": 4.0, "rms_fermi_velocity_1e5_m_per_s": 3.03, "resistivity_times_mean_free_path_1e-16_ohm_m2": 12.3, "lowest_plasma_frequency_eV": 3.74, "highest_plasma_frequency_eV": 4.15, "resistivity_times_mean_free_path_along_best_axis_1e-16_ohm_m2": 10.6, "resistivity_times_mean_free_path_along_worst_axis_1e-16_ohm_m2": 14.3, "spin_polarisation_of_current_percent": 52}, "structure": {"cell": {"a": 13.235, "b": 3.64, "c": 5.767, "beta": 104.73}, "sites": [["Fe", "4i", 0.0967, 0, 0.4515], ["Ni", "2a", 0, 0, 0], ["Ni", "4i", 0.2708, 0, 0.3667], ["Ni", "4i", 0.3609, 0, 0.8082], ["Rh", "4i", 0.1821, 0, 0.9091], ["Rh", "4i", 0.4582, 0, 0.2676]], "relaxed_in": "r²SCAN", "starting_structure": "a calculated one from the Alexandria database"}, "ground_state": {"method": "r²SCAN", "program": "dft", "energy_above_hull_meV_per_atom": 57, "magnetic_order": "ferromagnetic"}, "notes_on_the_results": {"notes": ["The plasma frequency is 4.15 eV at 7° from c, 4.10 along b and 3.74 at 7° from the normal to the bc plane, with a root mean square of 4.00.", "The resistivity times λ is 10.6 × 10⁻¹⁶ Ω m² along b, 12.6 at 24° from the normal to the ab plane and 14.3 at 4° from [10−1], with a harmonic mean of 12.3.", "The mean plasma frequency is 3.48 eV for the majority spin and 1.97 eV for the minority spin, which add in squares. In these sums the two spins have 0.18 and 0.63 states per eV and atom, with root-mean-square velocities of 5.56 and 1.69 × 10⁵ m/s. With one relaxation time, the current's spin polarisation is 52%, in favour of the majority spin.", "A check of the slopes at some points suggests that the interpolation makes the plasma frequency about 3% too low.", "The remaining notes are on the crystal's structure and ground state.", "The ground state leaves out spin–orbit coupling, which is strong on Rh, and can change or remove the moments, and with them the order and any gap."]}, "run_times": {"this_property": ["r²SCAN single point with band energies, 52 runs (11 atoms, 756 k-points, spin-polarised): from 24 s (bands at 339 k-points) to 2.2 min (bands at 340 k-points) on 16 vCPUs, summing to 47 min.", "BoltzTraP2, band interpolation and Boltzmann transport, 3 runs (11 atoms): from 13 s (19 bands, 168 irreducible k-points) to 26 s (20 bands, 1,217 irreducible k-points) on 4 vCPUs (AMD EPYC), summing to 58 s.", "BoltzTraP2, band interpolation and Boltzmann transport, 2 runs (11 atoms, 20 bands): 64 s (3,737 irreducible k-points) and 5.5 min (10,081 irreducible k-points) on 32 vCPUs (AMD EPYC).", "Together these used 16 vCPU-hours."]}}